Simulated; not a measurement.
{"formula": "CaLaZn2Ga2", "space_group": "P-3m1", "property": "plasma frequency and Fermi velocity", "method": {"name": "r²SCAN", "program": "The DFT code and BoltzTraP2 26.3.1", "known_error": "In our tests on 28 metals, its plasma frequencies missed the measured ones by 13% in the median and were mostly too high, most of all in the magnets Fe and FeSn, at 1.7 and 2.6 times the measured."}, "notes": ["BoltzTraP2 interpolated the bands from 202 irreducible k-points. The sums over the Fermi surface are at 300 K, without spin–orbit coupling. The plasma frequency is Drude's, unscreened. All electrons are taken to have one mean free path λ, which isn't calculated. Correlations that make electrons heavier are left out."], "structure": {"cell": {"a": 4.461, "c": 7.753}, "sites": [["Ca", "1a", 0, 0, 0], ["La", "1b", 0, 0, 0.5], ["Zn", "2d", "1/3", "2/3", 0.2372], ["Ga", "2d", "1/3", "2/3", 0.7534]], "relaxed_in": "r²SCAN", "starting_structure": "a calculated one from the Alexandria database"}, "values": {"plasma_frequency_eV": 3.94, "rms_fermi_velocity_1e5_m_per_s": 5.55, "resistivity_times_mean_free_path_1e-16_ohm_m2": 18.5, "lowest_plasma_frequency_eV": 3.52, "highest_plasma_frequency_eV": 4.67, "resistivity_times_mean_free_path_along_best_axis_1e-16_ohm_m2": 13.7, "resistivity_times_mean_free_path_along_worst_axis_1e-16_ohm_m2": 22.4}, "ground_state": {"method": "r²SCAN", "program": "dft", "energy_above_hull_meV_per_atom": 9, "magnetic_order": "none"}, "notes_on_the_results": {"notes": ["The plasma frequency is 3.52 eV in the ab plane and 4.67 along c, with a root mean square of 3.94. On their own k-mesh, these sums have 0.43 states per eV and atom at the Fermi level.", "The resistivity times λ is 22.4 × 10⁻¹⁶ Ω m² in the ab plane and 13.7 along c, with a harmonic mean of 18.5."]}, "run_times": {"this_property": ["r²SCAN single point with band energies, 2 runs (6 atoms, 375 k-points): 12 s (bands at 76 k-points) and 14 s (bands at 202 k-points) on 4 vCPUs (AMD EPYC).", "r²SCAN single point with band energies (6 atoms, 375 k-points, bands at 320 k-points): 9 s on 16 vCPUs (AMD EPYC).", "BoltzTraP2, band interpolation and Boltzmann transport, 2 runs (6 atoms, 6 bands): 6 s (76 irreducible k-points) and 9 s (202 irreducible k-points) on 4 vCPUs (Intel Xeon).", "Together these used 5.1 vCPU-minutes."]}}